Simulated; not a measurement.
{"material": "amorphous Nb₁₅Ta₅Te₈₀ oxide", "family": "optical oxide films and glasses", "design": {"base": "Te", "second": "Nb", "second_percent": 15, "third": "Ta", "third_percent": 5, "fourth": null, "fourth_percent": 0}, "nominal_atomic_percent": {"Nb": 4.84, "O": 67.74, "Ta": 1.61, "Te": 25.81}, "method": "One cell of this glass, which learned potentials quenched from the melt and DFT then relaxed. One cell's values scatter about the glass's. Springs kept the hot anions from pairing. So fast a quench leaves more disorder than a real glass has, and the composition may really crystallise or unmix. VASP then calculated the cells in r²SCAN+rVV10 at one k-point, without spin. A cell counts as relaxed if no force is over 0.15 eV/Å. A learned potential proposes how the ions follow a strain or a field, and directions in which it slides are pinned. That can leave one cell's modulus a fifth too high. The moduli are Voigt's averages, an upper bound. Neighbours are counted within 1.32 times the cation's usual distance to its three nearest anions, and their means are over the cations. The mean bond length averages each kind of bond's median. The formation energy is from the elements' crystals and molecules, whose runs had their own cutoff and k-meshes, with no correction. The electrons' responses are plain r²SCAN's. The spectrum is of independent electrons on a finer mesh, with the empty bands raised by HSE06's shift. Tauc's line is fitted where α is 30,000 to 200,000 per cm, and no gap is given where it ends well below the cells' lowest transitions. The index is at 633 nm, from ε∞ in a finite field, with that spectrum's dispersion.", "check_against_measurements": {"summary": "Against measurements on dense films and bulk glasses of oxides and oxynitrides, this method's mean error, and its root-mean-square error in a change, were: density 1% low and 5% (45 cases); Young's modulus 18% low and 21% (29 cases); index 1% high and 3% (34 cases); dielectric constant κ 3% low and 37% (76 cases); Tauc gap 13% low and 23% (31 cases, and 1 with no value). Over amorphous materials of all sorts, they were 1% high and 2% for 50 bond lengths, and 1% high and 13% for 53 coordination numbers. No formation energy or thermal conductivity was compared.", "properties": {"density": {"bar": "met", "least_change_taken_as_resolved": "12%"}, "Young's modulus": {"bar": "missed, with an error in a change of 21% (23% among films), against a bar of 11% and 64% for predicting no change", "least_change_taken_as_resolved": "26%"}, "refractive index": {"bar": "missed, with an error in a change of 4.1% among films, against a bar of 3.5% and 19% for predicting no change", "least_change_taken_as_resolved": "7%"}, "dielectric constant κ": {"bar": "missed, with an error in a change of 37% (45% among films), against a bar of 15% and 90% for predicting no change", "least_change_taken_as_resolved": "57%"}, "Tauc gap": {"bar": "missed, with an error in a change of 23%, against a bar of 9% and 39% for predicting no change", "least_change_taken_as_resolved": "26%"}, "mean bond length": {"bar": "missed, with an error in a change of 2.7% among films, against a bar of 2% and 22% for predicting no change", "least_change_taken_as_resolved": "4%"}, "mean coordination number": {"bar": "missed, with an error in a change of 13% (15% among films), against a bar of 10% and 69% for predicting no change", "least_change_taken_as_resolved": "17%"}}}, "atoms_in_the_cell": {"Nb": 4, "O": 65, "Ta": 2, "Te": 25}, "density_g_per_cm3": 5.645, "youngs_modulus_gpa": 46.41, "mean_coordination": 4.323, "mean_bond_length_angstrom": 1.96, "formation_energy_ev_per_atom": -1.483, "static_dielectric_constant": 24.96, "refractive_index": 2.244, "tauc_gap_ev": 3.37, "bulk_modulus_gpa": 35.804, "shear_modulus_gpa": 18.073, "electronic_dielectric_constant": 4.72, "hse06_gap_between_levels_at_gamma_ev": 3.422, "failures": [], "structure_from_the_learned_potential": {"cubic_cell_side_angstrom": 11.217, "positions_angstrom": {"Nb": [[6.79, 8.544, 5.474], [10.11, 7.457, 10.441], [9.722, 2.421, 7.587], [10.796, 4.173, 0.613]], "O": [[10.218, 11.17, 5.05], [9.458, 9.589, 2.535], [0.828, 9.072, 3.317], [9.154, 7.07, 8.75], [3.017, 2.717, 2.352], [0.649, 0.291, 9.965], [6.803, 7.191, 4.121], [0.244, 1.689, 6.984], [9.687, 4.428, 7.981], [2.704, 6.763, 8.09], [0.032, 10.078, 7.5], [4.904, 8.896, 5.345], [0.797, 2.583, 0.249], [4.202, 5.611, 5.256], [9.144, 0.558, 7.496], [5.019, 3.377, 7.497], [1.049, 7.055, 10.237], [4.675, 0.616, 2.999], [2.093, 4.226, 9.407], [4.146, 9.151, 9.073], [11.117, 7.868, 1.066], [8.647, 7.71, 0.199], [4.306, 7.396, 3.156], [8.818, 8.448, 5.805], [8.486, 1.717, 3.937], [5.698, 0.884, 8.767], [10.945, 2.705, 9.166], [7.004, 10.004, 6.91], [3.931, 5.194, 2.011], [7.473, 2.522, 7.016], [9.564, 3.102, 5.772], [9.006, 0.874, 1.593], [7.939, 10.495, 9.621], [10.719, 6.579, 6.502], [10.043, 5.393, 1.925], [6.759, 10.209, 1.154], [9.918, 6.921, 3.885], [2.653, 9.158, 6.354], [10.603, 9.204, 9.879], [6.165, 2.386, 4.268], [5.695, 3.01, 1.697], [1.877, 4.548, 6.677], [6.463, 6.46, 1.594], [1.176, 1.566, 4.377], [8.439, 2.31, 9.184], [1.995, 7.038, 4.889], [4.192, 0.364, 0.184], [1.362, 5.078, 0.879], [8.377, 4.509, 3.888], [2.291, 0.135, 2.47], [7.017, 1.244, 11.098], [10.32, 5.423, 10.585], [7.114, 9.829, 3.878], [10.605, 3.108, 2.646], [5.383, 4.769, 10.78], [6.467, 7.202, 6.796], [3.472, 0.359, 5.378], [2.065, 9.479, 0.583], [3.389, 3.1, 4.951], [6.19, 7.498, 10.298], [9.161, 3.143, 0.297], [3.62, 6.992, 10.977], [6.662, 4.71, 5.689], [7.068, 5.125, 8.325], [2.481, 0.034, 8.016]], "Ta": [[2.996, 1.548, 3.886], [7.695, 3.141, 5.171]], "Te": [[3.992, 3.641, 0.966], [0.65, 0.177, 5.9], [6.099, 10.87, 10.356], [1.139, 9.906, 9.059], [3.561, 10.347, 1.498], [6.89, 5.882, 11.026], [2.508, 4.838, 4.907], [7.669, 8.943, 2.265], [9.013, 1.358, 10.875], [10.62, 8.025, 5.258], [10.145, 1.247, 3.132], [8.766, 5.912, 7.304], [1.901, 6.937, 0.734], [6.398, 2.724, 8.723], [10.212, 4.924, 3.739], [3.899, 10.514, 6.963], [4.401, 7.323, 9.259], [5.539, 5.921, 3.233], [5.467, 5.316, 7.059], [6.351, 1.4, 2.619], [1.297, 5.552, 8.32], [3.14, 8.494, 4.456], [8.647, 10.006, 7.877], [1.455, 2.178, 9.724], [0.11, 9.675, 1.735]]}}, "structure_relaxed_by_dft": {"cubic_cell_side_angstrom": 11.344, "positions_angstrom": {"Nb": [[6.878, 8.619, 5.498], [10.22, 7.552, 10.556], [9.811, 2.445, 7.67], [10.944, 4.254, 0.647]], "O": [[10.338, 11.257, 5.106], [9.543, 9.748, 2.478], [0.803, 9.131, 3.353], [9.244, 7.096, 8.89], [3.055, 2.749, 2.413], [0.619, 0.289, 10.05], [6.856, 7.259, 4.15], [0.189, 1.703, 7.029], [9.784, 4.452, 8.095], [2.783, 6.733, 8.218], [0.012, 10.222, 7.586], [4.963, 8.877, 5.437], [0.759, 2.63, 0.21], [4.324, 5.541, 5.283], [9.181, 0.583, 7.512], [5.155, 3.489, 7.606], [1.032, 7.147, 10.338], [4.749, 0.665, 3.145], [2.053, 4.202, 9.432], [4.147, 9.225, 9.171], [11.258, 7.977, 1.05], [8.772, 7.878, 0.186], [4.364, 7.442, 3.218], [8.923, 8.524, 5.833], [8.585, 1.751, 4.033], [5.8, 0.963, 8.894], [11.04, 2.668, 9.243], [7.082, 10.122, 6.907], [3.975, 5.22, 2.056], [7.573, 2.592, 7.107], [9.667, 3.147, 5.859], [9.051, 1.024, 1.626], [7.967, 10.605, 9.644], [10.844, 6.711, 6.656], [10.234, 5.444, 2.017], [6.894, 10.335, 1.124], [10.079, 6.939, 4.013], [2.693, 9.292, 6.403], [10.721, 9.29, 9.946], [6.256, 2.522, 4.288], [5.719, 3.014, 1.695], [1.894, 4.643, 6.709], [6.505, 6.534, 1.618], [1.166, 1.514, 4.407], [8.54, 2.297, 9.286], [2.172, 7.082, 5.022], [4.248, 0.384, 0.241], [1.399, 5.128, 0.813], [8.527, 4.569, 3.972], [2.373, 0.117, 2.519], [7.139, 1.272, 11.208], [10.433, 5.516, 10.784], [7.216, 9.877, 3.884], [10.699, 3.126, 2.712], [5.428, 4.823, 10.943], [6.666, 7.265, 6.829], [3.458, 0.37, 5.457], [2.118, 9.613, 0.603], [3.345, 3.091, 5.027], [6.17, 7.585, 10.485], [9.315, 3.211, 0.249], [3.609, 7.015, 11.014], [6.789, 4.775, 5.775], [7.163, 5.213, 8.408], [2.485, 0.033, 8.106]], "Ta": [[3.001, 1.541, 3.932], [7.807, 3.206, 5.241]], "Te": [[4.004, 3.675, 1.024], [0.616, 0.194, 5.947], [6.214, 11.054, 10.477], [1.089, 10.031, 9.144], [3.602, 10.46, 1.494], [6.891, 5.971, 11.172], [2.593, 4.874, 4.957], [7.772, 9.062, 2.237], [9.121, 1.427, 11.014], [10.718, 8.092, 5.373], [10.194, 1.28, 3.15], [8.872, 5.957, 7.444], [1.922, 7.005, 0.666], [6.503, 2.784, 8.826], [10.358, 4.959, 3.822], [3.874, 10.661, 7.04], [4.444, 7.415, 9.34], [5.613, 5.999, 3.271], [5.598, 5.402, 7.121], [6.369, 1.475, 2.692], [1.33, 5.58, 8.369], [3.233, 8.553, 4.538], [8.695, 10.169, 7.899], [1.412, 2.18, 9.83], [0.112, 9.744, 1.779]]}}, "run_times": ["melt and quench on the learned potential PET-MAD-S 1.6 (with VASP's single points, to correct its pressure), 6 runs (96 to 103 atoms): 7,324 to 8,912 s each on 4 vCPUs (AMD EPYC).", "r²SCAN+rVV10 relaxation in VASP, 6 runs (96 to 103 atoms): 653 to 2,138 s each on 16 vCPUs (AMD EPYC, Intel Xeon).", "r²SCAN response to a field in VASP, 4 runs (96 to 103 atoms): 1,639 to 4,560 s each on 16 vCPUs (AMD EPYC, Intel Xeon).", "r²SCAN+rVV10 force constants in VASP, 4 runs (96 to 103 atoms): 557 to 1,108 s each on 16 vCPUs (AMD EPYC).", "r²SCAN+rVV10 elastic constants in VASP, 6 runs (96 to 103 atoms): 880 to 1,787 s each on 16 vCPUs (AMD EPYC).", "HSE06 levels in VASP, 4 runs (96 to 103 atoms): 172 to 364 s each on 16 vCPUs (AMD EPYC, Intel Xeon).", "r²SCAN optical spectrum in VASP, 4 runs (96 to 103 atoms): 481 to 1,072 s each on 16 vCPUs (AMD EPYC, Intel Xeon)."]}